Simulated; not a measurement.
{"property": "how strain changes a hop's barrier", "host": "zinc-blende BN", "formula": "BN", "defect": "an interstitial Cr", "symbol": "Cr_i", "method": "Plane-wave PAW DFT, in a supercell of 256 sites with one k-point away from Γ, Gaussian smearing of 0.01 eV and no symmetry, at 0 K and without vibrations, dispersion or spin–orbit coupling. The starts are the lowest form and the highest saddle of the lowest path for long-range travel that a search with elastic bands had found in r²SCAN, without strain and with an older build. r²SCAN relaxed the atoms to 0.005 eV/Å without strain, and to 0.01 at each strain of the series. The saddle, to twice those forces, came from a minimum-mode search that tested its curvature and order once but not its ends, and was mostly followed by relaxations across that mode and our own Newton steps along it. HSE06 and PBEsol each moved the atoms again, without strain. Each method has its own lattice and elastic constants, and its cutoff's middle is 570 eV in r²SCAN, 510 eV in HSE06 and 510 eV in PBEsol. Each relaxed cell was searched for lower electronic states. A strained one starts from the unstrained structure and magnetic order, so another form may come lower under strain. Dipoles come from the stress less the perfect supercell's, averaged over the defect's own symmetry.", "known_error": "This kind missed its check against measurements. The main methods missed five measured migration volumes, all small, by 93% of their mean size on average. Only one was in a host with a gap, germanium, where r²SCAN has the right sign but over twice the size. No saddle's anisotropy was checked. A migration volume can depend on the supercell's size, mostly in oxides and Ge. In r²SCAN a larger supercell changed 13 of 77 migration volumes by over 10% and 0.5 Å³, with a median of 19% among those. Ten of them were among the 32 in oxides, and two among the five in Ge.", "definitions": "Strain and stress are positive in tension. The conventional cell's a lies along x and its b in the plane of x and y, and tensors are listed as xx, yy, zz, yz, xz and xy. The elastic dipole is minus the formation energy's slope in the strain, with the atoms' chemical potentials fixed. The relaxation volume is that energy's slope in the pressure, where 1 Å³ is 6.24 meV/GPa. It's the crystal's change of volume at a fixed number of sites. An atom's listed neighbours are only its nearest, and may leave out bonds that are over about a tenth longer. The barrier is the saddle's energy over the lowest form's, which needn't lie beside it, and leaves out the defect's formation. The migration dipole is the saddle's less the mean over the lowest form's orientations, and a positive migration volume means that pressure raises the barrier. Under biaxial strain the crystal is a film on the named plane with a free face, and under uniaxial stress a bar along the named direction with free sides, both by linear elasticity. Slopes are for the printed orientation under each equivalent plane or direction. The series takes at each sign the one that lowers the energy most, as if the defect could turn, and does so for the form and the saddle separately, so it gives the easiest copy of this hop, which needn't be enough for long-range travel. The barrier's slopes hold only while a strain splits the lowest form's orientations by less than kT.", "notes": ["This charge needn't be the stable one at a given Fermi level.", "The series changes the barrier by more than the margin at which the search met another form. No such rival was strained, so at the larger strains this needn't be the barrier to travel.", "In r²SCAN the search for lower electronic states lowered the saddle by 0.14 eV, and the values are for that lower state.", "At some strains the program doubted the state or energy of the saddle (lower_energy_magnetic_state)."], "host_crystal": {"space_group": "F-43m", "a_b_c_Å": {"r²SCAN": [3.61, 3.61, 3.61], "HSE06": [3.596, 3.596, 3.596], "PBEsol": [3.606, 3.606, 3.606]}, "volume_per_atom_Å3": {"r²SCAN": 5.88, "HSE06": 5.81, "PBEsol": 5.86}, "bulk_modulus_GPa": {"r²SCAN": 390, "HSE06": 404, "PBEsol": 386}, "elastic_constants_in_r²SCAN_GPa": {"C11": 823, "C12": 174, "C44": 467}, "band_gap_eV": {"r²SCAN": 5.0, "HSE06": 5.8, "PBEsol": 4.29}, "gap_under_pressure_meV_per_GPa": {"r²SCAN": 3.3, "HSE06": 3.3, "PBEsol": 2.7}}, "lowest_form": {"charge": 0, "net_spin_μB": 0, "structure_in_r²SCAN": {"point_group_within_0.04_Å": "1", "in_words": "One Cr lies between the sites, with 4 B at 1.79 to 1.84 Å and 6 N at 1.95 to 2.00 Å. One B has 3 N at 1.44 to 1.49 Å and 1 Cr at 1.84 Å, and lies 0.44 Å from a site of B, which in the perfect crystal has 4 neighbours at a mean 1.56 Å. The host's other largest moves are B by 0.35 Å and B by 0.31 Å.", "nearest_atoms_Å": ["B 0.58 -0.40 0.59", "Cr -0.58 0.40 -0.59", "N 1.25 -1.47 1.27", "N 1.36 0.34 -0.43", "N -0.45 0.34 1.37", "B -1.76 1.52 0.17", "B -1.67 -0.72 -1.51", "B 0.16 1.54 -1.78", "N -0.76 -1.55 -0.70", "N -0.69 2.38 -0.68", "N -0.60 0.54 -2.58", "N -2.58 0.46 -0.62"]}, "Bader_charges_and_volumes_in_r²SCAN": "Cr +0.63 e and 7.1 Å³; B +2.05 e and 1.8 Å³; the perfect host's B +2.26 e and 1.5 Å³; the perfect host's N -2.26 e and 10.3 Å³", "elastic_dipole_eV": {"r²SCAN": [41.9, 42.2, 41.4, -9.5, 16.5, -3.0], "HSE06": [41.5, 41.3, 41.5, -5.9, 18.6, -5.9], "PBEsol": [40.3, 40.5, 39.6, -9.6, 16.1, -2.3]}, "relaxation_volume_Å3": {"r²SCAN": 17.2, "HSE06": 16.4, "PBEsol": 16.7}}, "saddle": {"charge": 0, "net_spin_μB": 0, "structure_in_r²SCAN": {"point_group_within_0.04_Å": "1", "in_words": "One Cr has 3 N at 1.76 to 1.83 Å, 1 B at 1.89 Å, 3 B at 2.12 to 2.21 Å and 1 N at 2.16 Å, and lies 0.69 Å from a site of B, which in the perfect crystal has 4 neighbours at a mean 1.56 Å. One B lies between the sites, with 1 N at 1.35 Å, 1 B at 1.54 Å, 1 N at 1.54 Å and 1 Cr at 1.89 Å. One N has 3 B at 1.35 to 1.48 Å, and lies 0.52 Å from a site of N, which in the perfect crystal has 4 neighbours at a mean 1.56 Å. The host's other largest moves are N by 0.50 Å, N by 0.40 Å and B by 0.34 Å. The largest moments, in μB, are 0.27 on Cr and -0.10 on B.", "nearest_atoms_Å": ["B 0.66 -0.33 -0.37", "N 0.21 0.94 -0.34", "Cr -0.87 -0.61 0.71", "B -0.51 1.56 -1.47", "B 1.31 1.64 0.36", "B 1.48 -0.60 -1.64", "N 0.89 -1.10 0.95", "N -1.58 0.86 1.36", "N -1.49 -1.38 -0.83", "B -0.57 -2.18 2.10", "B -2.37 -0.20 2.14", "B -2.33 -2.19 0.17"]}, "Bader_charges_and_volumes_in_r²SCAN": "Cr +1.17 e and 7.1 Å³; B +0.93 e and 4.0 Å³; N -2.19 e and 9.7 Å³", "elastic_dipole_eV": {"r²SCAN": [54.8, 54.8, 35.3, 30.5, -7.7, -15.7], "HSE06": [54.9, 54.6, 36.1, 31.7, -7.9, -17.5], "PBEsol": [51.9, 48.4, 34.1, 29.8, -6.3, -16.8]}, "relaxation_volume_Å3": {"r²SCAN": 19.8, "HSE06": 19.2, "PBEsol": 18.6}}, "hop": {"largest_moves_between_its_ends": "Cr by (0.7, 0.8, -0.8) Å and B by (0.8, 0.2, -0.9) Å", "barrier_eV": {"r²SCAN": 4.24, "HSE06": 4.36, "PBEsol": 4.37}, "migration_dipole_eV": {"r²SCAN": [13.0, 12.9, -6.5, 30.5, -7.7, -15.7], "HSE06": [13.4, 13.2, -5.3, 31.7, -7.9, -17.5], "PBEsol": [11.7, 8.3, -6.1, 29.8, -6.3, -16.8]}, "migration_volume_Å3": {"r²SCAN": 2.7, "HSE06": 2.8, "PBEsol": 1.9}, "slopes_of_the_barrier": {"meV_per_%_of_biaxial_strain": {"(0 0 1)": {"r²SCAN": -287, "HSE06": -289, "PBEsol": -228}, "(0 1 0)": {"r²SCAN": -11, "HSE06": -24, "PBEsol": -19}, "(1 0 0)": {"r²SCAN": -9, "HSE06": -20, "PBEsol": 32}}, "meV_per_%_of_strain_under_uniaxial_stress": {"[1 1 0]": {"r²SCAN": 12, "HSE06": 28, "PBEsol": 51}, "[1 -1 0]": {"r²SCAN": -301, "HSE06": -320, "PBEsol": -282}, "[1 0 -1]": {"r²SCAN": -82, "HSE06": -90, "PBEsol": -71}, "[0 1 1]": {"r²SCAN": -308, "HSE06": -324, "PBEsol": -278}, "[0 1 -1]": {"r²SCAN": 299, "HSE06": 304, "PBEsol": 311}, "[1 0 1]": {"r²SCAN": 71, "HSE06": 66, "PBEsol": 53}}}, "classical_rates_with_an_assumed_prefactor_of_1e13_per_s": {"at_400_°C": {"log10_of_hops_per_s": {"r²SCAN": -18.7, "HSE06": -19.6, "PBEsol": -19.7}, "factor_at_1_GPa_of_pressure": {"r²SCAN": 0.75, "HSE06": 0.74, "PBEsol": 0.81}, "range_of_the_methods_in_decades": 1.0}}}, "agreement_of_the_methods": "Each of the defect's volumes and slopes has 3 methods. Of the 12 that aren't close to zero, they differ on the sign of 1 (the biaxial slope for the barrier on (1 0 0)), and their range is a median 21% of the largest size.", "series_in_r²SCAN": {"hydrostatic_pressure": {"volume_change_%": [-1.5, 0.0, 1.5], "pressure_GPa": [6.04, 0.0, -5.69], "lowest_form": {"change_in_formation_energy_meV": [636, 0, -619], "mean_distance_from_Cr_to_its_4_nearest_B_Å": [1.804, 1.815, 1.825]}, "saddle": {"change_in_formation_energy_meV": [732, 0, -717], "mean_distance_from_Cr_to_its_3_nearest_N_Å": [1.802, 1.806, 1.811]}, "barrier_eV": [4.333, 4.236, 4.138]}, "biaxial_strain_on_(0 0 1)_unless_another_is_named": {"strain_%": [-2.0, -1.0, 0.0, 1.0, 2.0], "stress_GPa": [-19.91, -9.59, 0.0, 8.9, 17.17], "volume_change_per_unit_strain": 1.58, "lowest_form": {"plane": ["(0 1 0)", "(0 1 0)", null, "(0 0 1)", "(0 0 1)"], "change_in_formation_energy_meV": [1354, 665, 0, -659, -1307], "mean_distance_from_Cr_to_its_4_nearest_B_Å": [1.795, 1.805, 1.815, 1.827, 1.839]}, "saddle": {"plane": ["(1 0 0)", "(1 0 0)", null, "(0 0 1)", "(0 0 1)"], "change_in_formation_energy_meV": [1327, 667, 0, -947, -1885], "mean_distance_from_Cr_to_its_3_nearest_N_Å": [1.791, 1.799, 1.806, 1.811, 1.823]}, "barrier_eV": [4.209, 4.237, 4.236, 3.948, 3.658]}, "uniaxial_stress_along_[1 1 0]_unless_another_is_named": {"strain_%": [-1.0, 0.0, 1.0], "stress_GPa": [-9.6, 0.0, 8.99], "volume_change_per_unit_strain": 0.79, "lowest_form": {"direction": ["[1 0 -1]", null, "[1 0 1]"], "change_in_formation_energy_meV": [145, 0, -516], "mean_distance_from_Cr_to_its_4_nearest_B_Å": [1.812, 1.815, 1.822]}, "saddle": {"direction": ["[0 1 -1]", null, "[0 1 1]"], "change_in_formation_energy_meV": [26, 0, -641], "mean_distance_from_Cr_to_its_3_nearest_N_Å": [1.808, 1.806, 1.816]}, "barrier_eV": [4.118, 4.236, 4.111]}}, "run_times": ["r²SCAN relaxation and search for lower states of the perfect supercell, in the DFT code (256 atoms): 100 s on 8 vCPUs (AMD EPYC).", "r²SCAN relaxation and search for lower states, in the DFT code (257 atoms): 365 s on 8 vCPUs (AMD EPYC 9755).", "r²SCAN relaxations and searches for lower states under strain of the perfect supercell, in the DFT code, 8 runs (256 atoms): 153 to 431 s each on 8 vCPUs (AMD EPYC).", "r²SCAN relaxations and searches for lower states under strain, in the DFT code (257 atoms): 2,418 s on 8 vCPUs (Intel Xeon 6975P-C).", "r²SCAN saddle search and search for lower states, in the DFT code (257 atoms): 3,576 s on 8 vCPUs (AMD EPYC 9755).", "r²SCAN saddle searches and searches for lower states under strain, in the DFT code (257 atoms): 8,422 s on 8 vCPUs (AMD EPYC 9755).", "HSE06 relaxation and search for lower states of the perfect supercell, in the DFT code (256 atoms): 29 s on one H200.", "HSE06 relaxation and search for lower states, in the DFT code (257 atoms): 31 s on one H100.", "HSE06 saddle search and search for lower states, in the DFT code (257 atoms): 223 s on one H100.", "PBEsol relaxation and search for lower states of the perfect supercell, in the DFT code (256 atoms): 63 s on 8 vCPUs (AMD EPYC).", "PBEsol relaxation and search for lower states, in the DFT code (257 atoms): 135 s on 8 vCPUs (AMD EPYC 9755).", "PBEsol saddle search and search for lower states, in the DFT code (257 atoms): 1,816 s on 8 vCPUs (AMD EPYC 9755)."]}